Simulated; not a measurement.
{"property": "core-level binding energies and their shifts (XPS)", "surface": "bare 4H-SiC(11-20)", "species": "EtSH (ethanethiol), after a reaction on the surface. It is split into C2H5S (bonded to the surface's Si) and H (bonded to the surface's C). Within the adsorbate 1 S–H bond opened.", "structure_from": "r²SCAN+rVV10 in our DFT code relaxed it, after a search with a learned potential. That search was for the whole adsorbate and met this product on the way, so other products may lie lower, and the barrier to it wasn't calculated. In that functional it lies at -3.20 eV from the clean slab and the free adsorbate.", "series": ["Core levels of the products of the adsorption of EtSH on the bare nonpolar faces of hexagonal semiconductors, changing the compound"], "slab": "The slab was cut from the bulk crystal, with 7 atomic layers and a bare, relaxed back. The lowest 3 are held. The best arrangements from annealing with the learned potential PET-MAD-S were at most 0.01 eV lower in DFT. Here its cell has 56 Si, 58 C, S and 6 H in all, on 1.07 nm², which makes 0.93 of the added species per nm².", "definition": "A binding energy is the energy that takes one electron out of that atom's core shell, with the other electrons relaxed and the nuclei held, as in the main line of an X-ray photoelectron spectrum (XPS). It counts from the clean face's vacuum level, with the substrate's own lines held where they are on the clean face, as spectra are aligned in practice. A measured spectrum counts from the sample's Fermi level, and so lies several eV lower, so it's the distances between the lines here, the substrate's included, that compare with one. A shift is this line less the other, so that a positive one is a higher binding energy. Its initial-state part is the change in the depth of the shell's Kohn–Sham level without a hole, and its final-state part is the rest, which is negative where the hole is better screened. Satellites, multiplets and vibrations are left out.", "method": "Plane-wave PAW DFT in VASP 6.6.1, in r²SCAN, HSE06 and PBEsol, all on that one structure, with a cutoff of 450 eV, real-space projectors, Gaussian smearing of 0.05 eV, a shifted 2×2 mesh, and the Coulomb kernel cut off across the vacuum. The PAW files are Si_GW, C, S_GW and H. Each energy is the difference of two self-consistent total energies, with and without the hole (ΔSCF). The hole is spherical and has no spin, and the rest of the core is frozen. The runs have no spin. The electron leaves the slab. Our own classical correction turns the thin slab, with a hole in every cell, into a thick solid with one hole. It treats the hole as a charge in a layered dielectric (after Komsa and Pasquarello, Phys. Rev. Lett. 110, 095505, 2013), whose permittivity is the slab's own answer to a field in r²SCAN. With a hole the bands' fillings are held, with few or no empty bands, so VASP's warnings of too few bands and of their order are expected. The energy is minimised until a step gains under 3 meV, or for at most 16 steps (twice, if those still gain over 30), in PBEsol from the ground state's orbitals, and then in each other functional from the last one's. That aims at the state which grows out of the ground state, though where the hole pulls an empty level down, electrons can drift into it. HSE06 took one point of that mesh, plus r²SCAN's change from there to the whole mesh. Charges are Bader's, from critic2, and count the hole's own. They're only a rough guide to a shift, since a hole makes its atom's basin swell, and the border between two atoms of one element moves easily. So a species' gain of Bader electrons overstates what the hole draws from the slab, most of all where its atom is bonded to the surface. A bond here is a distance within about 0.4 Å of the sum of two covalent radii.", "scale": "The calculation gives only differences, so each functional is made to match one measured line of each element, which no shift depends on: S 2p3/2 at 170.2 eV in H2S gas (as given by Jolly, 1980); C 1s at 290.84 eV in CH4 gas (as given by Wang and Chong, 2025); Si 2p3/2 at 107.1 eV in SiH4 gas (our estimate from the 107.3 eV that Ozaki et al., 2016 give for Si 2p, which we take for the doublet's centre).", "known_errors": "Our lab check was on bare and ended faces of Si, Ge, diamond and SiC, small organic molecules on Si and Ge, and bare III–V faces. r²SCAN missed 31 measured shifts between two lines of one element in one sample by 0.12 eV on average, or 25% of their mean size (HSE06 by 0.12 eV and PBEsol by 0.14 eV), and by 0.6 at most, and had the right sign in 24 of the 25 of 0.2 eV or more. It missed 6 distances between lines of unlike elements by 0.17 eV on average, or 0.06% (HSE06 by 0.16 eV and PBEsol by 0.24 eV), and by 0.3 at most. In a change of those from one species or surface to another it missed by 0.23 eV, or 25% of the changes' mean size. That met our own marks. It had no case like this one, with such a species on this sort of substrate, so these values' errors may be larger. On the molecules by which we chose the PAW files, r²SCAN's shifts differed on average from those of all-electron PySCF, whose whole core relaxes, by 0.29 eV for S (6%; 6 molecules; 0.05 eV in the final-state part alone), 0.05 eV for C (1%; 10 molecules; 0.03 eV in the final-state part alone) and 0.18 eV for Si (7%; 6 molecules; 0.11 eV in the final-state part alone). In tests on a few insulators and semiconductors, a line moved by 0.03 eV on average and 0.16 at most with the holes twice as far apart, at the same coverage (21 holes, in PBEsol); by 0.03 eV on average and 0.10 at most with a thicker slab (9 holes, in PBEsol); by 0.01 eV on average and 0.08 at most with a finer k-mesh (15 holes, in PBEsol); by 0.03 eV on average and 0.13 at most with a cutoff of 600 eV and exact projectors (9 holes, in r²SCAN). Between our thin slabs of one compound, the distance of the substrate's own lines from each other varies by up to about 0.4 eV (0.7 in SrTiO₃). No shift of a surface species from a free molecule was checked against measurements, and such a one also has the error of the face's vacuum level. The lines are for this coverage, and include the field of the species in the other cells. In three PBEsol tests outside metals, a quarter of the coverage moved a line by 0.14 to 0.37 eV, or 14 to 27% of the species' change to the vacuum level. A line also depends on its structure: bonds 0.02 Å shorter moved one molecule's Hf 4f by 0.22 eV.", "substrate": {"about": "Its own lines are of a hole on one atom near the clean slab's middle, which is only 5 Å under its outermost atoms, moved by their initial-state shifts to the mean of that element's atoms there.", "binding_energy_eV": {"Si 2p3/2": {"r²SCAN": 105.53, "HSE06": 105.56, "PBEsol": 105.57}, "C 1s": {"r²SCAN": 287.81, "HSE06": 287.9, "PBEsol": 288.1}}, "standard_deviation_of_those_atoms'_levels_in_r²SCAN_eV": {"Si": 0.1, "C": 0.08}, "electronic_permittivity_in_the_slab's_middle_in_r²SCAN": 7.4, "change_of_the_vacuum_level_from_the_clean_face's_in_r²SCAN_eV": -0.28}, "lines": [{"line": "S 2p3/2", "atom": "S1", "which_is": "S in C2H5S, bonded to C, and to Si of the surface", "atoms_like_it_with_itself": 1, "bond_lengths_ang": {"C": [1.83], "surface Si": [2.15]}, "height_over_the_clean_face's_outermost_heavy_atom_ang": 1.9, "binding_energy_eV": {"r²SCAN": 167.0, "HSE06": 166.99, "PBEsol": 167.1}, "shifts": [{"from": "free EtSH's S bonded to H and C", "eV": {"r²SCAN": -2.17, "HSE06": -2.2, "PBEsol": -2.12}, "initial-state_part_in_r²SCAN_eV": 0.07, "final-state_part_in_r²SCAN_eV": -2.24}], "in_r²SCAN": {"bader_charge_without_and_with_the_hole_e": [-0.69, -0.38], "species'_gain_of_bader_electrons_with_the_hole": 0.29, "correction_for_the_hole's_images_already_included_eV": 3.22}}, {"line": "C 1s", "atom": "C2", "which_is": "C in C2H5S, bonded to 2 H, C and S", "atoms_like_it_with_itself": 1, "bond_lengths_ang": {"H": [1.09, 1.1], "C": [1.52], "S": [1.83]}, "height_over_the_clean_face's_outermost_heavy_atom_ang": 2.3, "binding_energy_eV": {"r²SCAN": 290.12, "HSE06": 290.14, "PBEsol": 290.12}, "shifts": [{"from": "the substrate's own line", "eV": {"r²SCAN": 2.31, "HSE06": 2.25, "PBEsol": 2.02}, "initial-state_part_in_r²SCAN_eV": 1.34, "final-state_part_in_r²SCAN_eV": 0.97}, {"from": "free EtSH's C bonded to 2 H, C and S", "eV": {"r²SCAN": -1.42, "HSE06": -1.41, "PBEsol": -1.46}, "initial-state_part_in_r²SCAN_eV": 0.58, "final-state_part_in_r²SCAN_eV": -2.0}], "in_r²SCAN": {"bader_charge_without_and_with_the_hole_e": [-0.09, -1.09], "species'_gain_of_bader_electrons_with_the_hole": 0.24, "correction_for_the_hole's_images_already_included_eV": 3.29}}, {"line": "C 1s", "atom": "C3", "which_is": "C in C2H5S, bonded to 3 H and C", "atoms_like_it_with_itself": 1, "bond_lengths_ang": {"H": [1.09, 1.09, 1.09], "C": [1.52]}, "height_over_the_clean_face's_outermost_heavy_atom_ang": 3.3, "binding_energy_eV": {"r²SCAN": 289.85, "HSE06": 289.83, "PBEsol": 289.85}, "shifts": [{"from": "the substrate's own line", "eV": {"r²SCAN": 2.04, "HSE06": 1.94, "PBEsol": 1.75}, "initial-state_part_in_r²SCAN_eV": 0.15, "final-state_part_in_r²SCAN_eV": 1.89}, {"from": "free EtSH's C bonded to 3 H and C", "eV": {"r²SCAN": -1.06, "HSE06": -1.08, "PBEsol": -1.07}, "initial-state_part_in_r²SCAN_eV": 0.37, "final-state_part_in_r²SCAN_eV": -1.43}], "in_r²SCAN": {"bader_charge_without_and_with_the_hole_e": [0.14, -1.1], "species'_gain_of_bader_electrons_with_the_hole": 0.17, "correction_for_the_hole's_images_already_included_eV": 3.58}}, {"line": "Si 2p3/2", "atom": "Si4", "which_is": "surface Si bonded to 3 C, and to S of the species", "atoms_like_it_with_itself": 1, "bond_lengths_ang": {"C": [1.82, 1.88, 1.92], "species S": [2.15]}, "height_over_the_clean_face's_outermost_heavy_atom_ang": 0.1, "binding_energy_eV": {"r²SCAN": 105.45, "HSE06": 105.48, "PBEsol": 105.47}, "shifts": [{"from": "the substrate's own line", "eV": {"r²SCAN": -0.09, "HSE06": -0.09, "PBEsol": -0.1}, "initial-state_part_in_r²SCAN_eV": -0.23, "final-state_part_in_r²SCAN_eV": 0.14}], "in_r²SCAN": {"bader_charge_without_and_with_the_hole_e": [2.73, 1.67], "correction_for_the_hole's_images_already_included_eV": 2.97}}, {"line": "C 1s", "atom": "C5", "which_is": "surface C bonded to H and 3 Si", "atoms_like_it_with_itself": 1, "bond_lengths_ang": {"H": [1.1], "Si": [1.82, 1.88, 1.9]}, "height_over_the_clean_face's_outermost_heavy_atom_ang": 0.0, "binding_energy_eV": {"r²SCAN": 288.52, "HSE06": 288.6, "PBEsol": 288.7}, "shifts": [{"from": "the substrate's own line", "eV": {"r²SCAN": 0.71, "HSE06": 0.7, "PBEsol": 0.6}, "initial-state_part_in_r²SCAN_eV": 0.36, "final-state_part_in_r²SCAN_eV": 0.35}], "in_r²SCAN": {"bader_charge_without_and_with_the_hole_e": [-2.11, -2.05], "correction_for_the_hole's_images_already_included_eV": 2.91}}], "agreement_of_the_functionals": {"shifts_whose_sign_they_agree_on": 6, "shifts_whose_sign_they_disagree_on": 0, "other_shifts_within_0.1_eV_of_zero_in_one_or_more": 1, "their_mean_span": "0.12 eV, or 9% of the shifts' mean size"}, "clean_face's_top_atoms'_binding_energies_in_r²SCAN_eV": ["C bonded to 3 Si, 0.0 Å deep: 287.25", "Si bonded to 3 C, 0.3 Å deep: 105.29", "Si bonded to 4 C, 1.5 Å deep: 105.42", "C bonded to 4 Si, 1.5 Å deep: 287.97"], "structure": {"about": "In Å, with z along the outward normal. The atoms with lines are numbered, and the rest of the species and the slab's nearest atoms follow.", "cell_ang": [[10.652, 0.0, 0.0], [0.0, 10.068, 0.0], [0.0, 0.0, 24.0]], "atoms": ["S1 0.00 0.00 0.00", "C2 1.10 -1.42 0.35", "C3 2.11 -1.04 1.41", "Si4 -0.90 -0.53 -1.88", "C5 -0.85 -2.41 -1.96", "H 2.77 -1.88 1.63", "H 2.72 -0.20 1.07", "H 1.62 -0.74 2.34", "H 1.66 -1.67 -0.57", "H 0.51 -2.28 0.67", "H -1.36 -2.83 -1.09", "Si 0.78 -3.19 -2.21", "C -2.59 0.12 -2.04", "Si -1.75 -3.07 -3.51", "C 0.03 0.05 -3.46", "C 2.76 0.13 -2.07", "Si -2.48 1.85 -2.20", "C 1.82 -2.43 -3.50", "Si -3.50 -0.53 -3.46", "C 0.89 -4.92 -2.02", "Si 0.02 -8.13 -3.43", "C -3.50 -2.42 -3.50", "C -0.85 -2.45 -5.04", "C -1.75 -4.95 -3.49", "Si 1.79 -0.54 -3.48", "Si -0.86 -0.55 -5.02", "C -0.89 -7.45 -1.96", "C 4.47 -2.41 -1.95", "Si 4.33 -0.67 -2.20", "Si -0.68 -5.73 -2.19"]}, "run_times": ["the ground state of a slab in VASP, in PBEsol and then r²SCAN, with its answer to a field (121 atoms): 1,562 s on 16 vCPUs (AMD EPYC).", "the ground state of a slab in VASP, in PBEsol and then r²SCAN and then HSE06 (121 atoms): 1,453 s on 16 vCPUs (AMD EPYC).", "a core hole of a slab in VASP, in PBEsol and then r²SCAN, 5 runs (121 atoms): 264 to 528 s each on 16 vCPUs (AMD EPYC, Intel Xeon).", "a core hole of a slab in VASP, in PBEsol and then r²SCAN and then HSE06, 5 runs (121 atoms): 593 to 906 s each on 16 vCPUs (AMD EPYC, Intel Xeon)."]}